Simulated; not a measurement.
{"formula": "TlReF6", "space_group": "C2/m", "property": "electric field gradients and quadrupole couplings", "method": {"name": "r²SCAN", "program": "dft", "known_error": "In our tests on 74 crystals, none a known magnet or with a U, 83 quadrupole couplings lay typically 10% from the measured ones, but small ones can be far off, and in four salts with nearly degenerate d orbitals Fe's Mössbauer splittings were mostly 1.6 to 3 times too large."}, "notes": ["The gradients are for atoms at rest. Vzz is the tensor's principal value of largest size. A coupling is the size of eQVzz/h, for the isotope's tabulated quadrupole moment Q (Stone, IAEA, INDC(NDS)-0833, 2021). A site's number counts its element's sites in the structure's order. The gradients are calculated with harder PAW data than usual, which can change the gradients at elements other than Re by about a tenth.", "Spin–orbit coupling is left out, which can move the gradients at and beside Tl and Re. In our tests it moved some heavy elements' by next to nothing, and Bi's in Bi₂Se₃ by over half.", "The gradients are those of the magnetic state, whose order, uneven filling of the orbitals or slight distortion can give a site a gradient or an asymmetry that the structure's symmetry forbids. Where it makes a site's atoms differ, the largest is given. An NQR line leaves out the hyperfine field of that order, which would split it.", "The remaining notes are on the crystal's structure and ground state.", "The magnetic orders were compared without spin–orbit coupling, which is strong on Re, and can change which is lowest.", "r²SCAN can choose the wrong magnetic order, or give one to a crystal that really has none."], "caution": "Some of these results are doubtful; see the notes after them.", "values": {"sites": {"Tl": {"Vzz_1e21_V_per_m2": -3.64, "asymmetry": 0.43}, "Re": {"Vzz_1e21_V_per_m2": -29.7, "asymmetry": 0.02, "Vzz_axis": "towards a neighbouring F", "isotope": "187Re", "quadrupole_coupling_size_MHz": 1394, "highest_NQR_line_MHz": 418}, "F1": {"Vzz_1e21_V_per_m2": 11.6, "asymmetry": 0.21}, "F2": {"Vzz_1e21_V_per_m2": 8.76, "asymmetry": 0.99}}}, "structure": {"cell": {"a": 6.882, "b": 7.875, "c": 4.98, "beta": 100.95}, "sites": [["Tl", "2a", 0, 0, 0], ["Re", "2d", 0, 0.5, 0.5], ["F", "4i", 0.236, 0, 0.5793], ["F", "8j", 0.0892, 0.3327, 0.7626]], "relaxed_in": "r²SCAN", "starting_structure": "a calculated one, made by putting other elements into a structure from the Materials Project or the Crystallography Open Database and relaxing it with the learned potential PET-OMat"}, "ground_state": {"method": "r²SCAN", "program": "dft", "energy_above_hull_meV_per_atom": 0, "magnetic_order": "ferromagnetic", "kind_of_order_is_decided_in_this_method": false}, "notes_on_the_results": {"notes": ["By Löwdin's projections, Re's d orbitals hold 4.42 electrons, and dxy + dx²−y² − (dxz + dyz)/2 − dz² is −0.60, with z along the axis of Vzz. These counts move charge from anions to cations, so they compare only between sites with like neighbours, and to about 0.03 electron. A positive imbalance makes Vzz more positive, but uneven p orbitals, which aren't counted, often outweigh it.", "Where the asymmetry is near 1, Vzz's sign and axis say little.", "The remaining notes are on the crystal's structure and ground state.", "The crystal's relaxation began in space group R-3m with 8 atoms in the primitive cell, and didn't keep that symmetry.", "The magnetic order is undecided, since the lowest states are too close to rank with confidence.", "The gap depends on the order: in r²SCAN and on the same k-points, another state, with opposed spins and no net moment, has a gap that is 0.11 eV wider.", "Without a U, the gap in r²SCAN of a compound with moments on an open d shell can be several times too narrow."]}, "run_times": {"this_property": ["r²SCAN single point with electric field gradients (16 atoms, 216 k-points, spin-polarised, 800 eV cutoff): 98 s on 16 vCPUs (Intel Xeon).", "r²SCAN single point (16 atoms, 216 k-points, spin-polarised): 47 s on 16 vCPUs (Intel Xeon).", "Together these used 39 vCPU-minutes."]}}